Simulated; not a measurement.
{"formula": "Ba2MnF6", "space_group": "P-3m1", "property": "relaxed structure and formation energy", "method": {"name": "r²SCAN+U (U = 1.7 eV on Mn)", "program": "dft", "known_error": "On oxides and halides with a U in our tests, it missed measured formation enthalpies by 0.03 eV per atom and volumes by 1% on average. Its competing phases and elements may have used one too. Put on one zero, their energies agreed within 0.13 meV per atom in nine of ten, but about one magnetic run in fifty ended in another state."}, "notes": ["A learned potential took the relaxation's first steps, and DFT finished it. No distortion of lower symmetry was looked for, except any that an order of spins or orbitals brings, so the crystal may be unstable against one.", "The hull is built from a list of measured and predicted phases of these elements, in the same method. Most of those were relaxed by a learned potential and then loosely by DFT, which in a few left the potential's cell as it was.", "The energies of the metals with a U, and of O₂, F₂ and Cl₂, each have a shift that is fitted to measured formation enthalpies.", "In our tests on fluorides of Cr and Co, the method favoured the metal's higher valence by about 0.2 eV per metal atom, which bears on the energy above the hull.", "The formation energy is relative to bcc Ba, Mn's fitted energy and F₂'s fitted energy.", "Our list of phases has no other structure of this formula, so none was compared.", "Its gap is called direct or indirect in the zone of the magnetic cell, which is twice as large as the crystal's primitive cell and folds its bands.", "In our tests on five chlorides and bromides, the gap in r²SCAN with a U was up to 1.5 eV too narrow. We have tested no fluoride, whose gap may be several eV too narrow.", "r²SCAN+U can choose the wrong magnetic order, or give one to a crystal that really has none."], "caution": "Some of these results are doubtful; see the notes after them.", "structure": {"cell": {"a": 5.949, "c": 4.426}, "sites": [["Ba", "2d", "1/3", "2/3", 0.2677], ["Mn", "1a", 0, 0, 0], ["F", "6i", 0.1768, 0.8232, 0.7619]], "relaxed_in": "r²SCAN+U (U = 1.7 eV on Mn)", "before_relaxation": {"source": "a calculated one from the Alexandria database", "space_group": "P-3m1", "cell": {"a": 6.059, "c": 4.475}, "sites": [["Ba", "2d", "1/3", "2/3", 0.2681], ["Mn", "1a", 0, 0, 0], ["F", "6i", 0.1766, 0.8234, 0.7632]]}}, "values": {"formation_energy_eV_per_atom": -3.774, "energy_above_hull_meV_per_atom": 12, "band_gap_eV": 4.94, "gap_is_direct": true, "least_direct_gap_eV": 4.94, "density_g_per_cm3": 5.43, "volume_Å3_per_atom": 15.07, "magnetic_order": "antiferromagnetic", "kind_of_order_is_decided_in_this_method": false, "net_moment_μB_per_formula_unit": 0.0, "dimensions_of_bonding": 3, "is_polar": false, "nearest_neighbours_Å": {"Mn–F": 2.1, "Ba–F": 2.72}, "neighbours": {"Ba": "12 F (3 at 2.72, 3 at 2.76 and 6 at 2.98 Å) [BaF₁₂ anticuboctahedron]", "Mn": "6 F at 2.10 Å [MnF₆ octahedron, angles 83 to 97°]", "F": "1 Mn at 2.10 Å and 4 Ba (1 at 2.72, 1 at 2.76 and 2 at 2.98 Å)"}, "shortest_distances_of_other_pairs_Å": {"Ba–Mn": 3.63}, "lowest_mixture_of_other_formulas": [{"formula": "BaMnF4", "space_group": "Cmc2_1", "share_of_atoms": 0.667, "formation_energy_eV_per_atom": -3.58, "structure_is_from": "the Materials Project"}, {"formula": "BaF2", "space_group": "Fm-3m", "share_of_atoms": 0.333, "formation_energy_eV_per_atom": -4.197, "structure_is_from": "the Materials Project"}], "energy_above_that_mixture_meV_per_atom": 12}, "notes_on_the_results": {"notes": ["The lowest orders that were compared lie within 1 meV per magnetic atom of each other, so in this method the crystal would order only below about 10 K, if at all, unless other pairs of spins couple more strongly.", "Through its 12 F, Ba shares faces with 8 Ba and 3 Mn, and corners with 6 Ba and 3 Mn. Through its 6 F, Mn shares faces with 6 Ba, and corners with 6 Ba.", "The relaxed crystal is itself among the listed phases, one from Alexandria.", "The magnetic order is undecided, since the lowest states are too close to rank with confidence.", "The gap depends on the order: in r²SCAN+U and on the same k-points, another state, with a net moment of 5.0 μB per formula unit, has a gap that is 0.17 eV narrower.", "Occupations of the d shells' natural orbitals, out of 1 for each spin, with U = 1.7 eV on Mn: Mn, majority 1.00 × 5 and minority 0.08 × 2, 0.03 × 2, 0.02."]}, "run_times": {"relaxation_and_ground_state": ["The learned potential PET-OMat, first guess at the structure, which DFT may not use (9 atoms): 10 s on 4 vCPUs (AMD EPYC).", "r²SCAN+U single point, 8 runs (spin-polarised): from 5 s (18 atoms, 36 k-points, light settings) to 16 s (9 atoms, 432 k-points) on 4 vCPUs (AMD EPYC), summing to 78 s.", "r²SCAN+U single point (18 atoms, 240 k-points, spin-polarised): 12 s on 16 vCPUs (AMD EPYC).", "r²SCAN+U relaxation (9 atoms, 80 k-points, spin-polarised, 5 steps): 12 s on 4 vCPUs (AMD EPYC).", "r²SCAN+U single point with band energies, 2 runs (18 atoms, 240 k-points, spin-polarised): 27 s (bands at 87 k-points) and 50 s (bands at 35 k-points) on 16 vCPUs.", "Together these used 30 vCPU-minutes."]}}